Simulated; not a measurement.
{"formula": "Hf6MnSb2", "space_group": "P-62m", "property": "magnetic ground state among collinear orders", "method": {"name": "r²SCAN", "program": "dft", "known_error": "On metals of V to Ni other than oxides and halides in our tests, it told rightly whether a magnet has a net moment or is an antiferromagnet in 82 of 96, made strong magnets' net moments 14% too large on average, and gave moments to 13 of 22 that have no magnetic order. Its competing phases and elements may have used any of our builds. Put on one zero, their energies agreed within 0.13 meV per atom in nine of ten, but about one magnetic run in fifty ended in another state."}, "notes": ["The moments are spins alone, and a site's is that within a sphere whose radius is about 0.4 of its atom's shortest bond.", "A label such as Hf2 counts that element's sites, in the structure's order.", "The values with spin–orbit coupling rest on a further run, with no atom moved and the spins started along c. All the others leave it out.", "Plain r²SCAN's moments in the antiferromagnetic metals that we tested were about right where the measured ones are large, but 1 to 2 μB too high where those are about 2 μB or less. Plain r²SCAN also gives moments, small or large, to many metals that have no magnetic order."], "caution": "Some of these results are doubtful; see the notes after them.", "values": {"magnetic_order": "antiferromagnetic", "kind_of_order_is_decided_in_this_method": true, "net_moment_μB_per_formula_unit": 0.0, "site_moments_μB": {"Hf2": [0.05, -0.05], "Mn": [2.65, -2.65]}, "with_spin_orbit": {"sizes_of_spin_moments_μB": {"Mn": 2.66}}, "without_it_on_the_same_k_points": {"sizes_of_spin_moments_μB": {"Mn": 2.67}}, "list_of_orders": [{"order": "the ground state's order (spins opposed in none of the Mn–Mn pairs at 3.72 Å and 2/3 at 7.65 Å)", "energy_meV_per_magnetic_atom": -8.8}, {"order": "spins opposed in none of the Mn–Mn pairs at 3.72 Å and 1/3 at 7.65 Å", "energy_meV_per_magnetic_atom": -7.1}, {"order": "parallel spins", "energy_meV_per_magnetic_atom": 0}, {"order": "spins opposed in half of the Mn–Mn pairs at 3.72 Å and none at 7.65 Å", "energy_meV_per_magnetic_atom": 74}, {"order": "spins opposed in all of the Mn–Mn pairs at 3.72 Å and none at 7.65 Å", "energy_meV_per_magnetic_atom": 172}]}, "structure": {"cell": {"a": 7.664, "c": 3.696}, "sites": [["Hf", "3f", 0.3961, 0, 0], ["Hf", "3g", 0.7583, 0, 0.5], ["Mn", "1a", 0, 0, 0], ["Sb", "2d", "1/3", "2/3", 0.5]], "relaxed_in": "r²SCAN", "starting_structure": "a calculated one from the Open Quantum Materials Database"}, "ground_state": {"method": "r²SCAN", "program": "dft", "energy_above_hull_meV_per_atom": 0}, "notes_on_the_results": {"notes": ["By their coarse meshes of k-points, the list's energies can be several meV off.", "Spins are parallel out to 7.39 Å, and opposed in 2/3 of the Mn–Mn pairs at 7.66 Å and in 2/3 at 8.51 Å. The spins form alternating (100) layers, 6.6 Å apart.", "This is the lowest state found from eight collinear starts. The list's distances and energies, per Mn, are from rougher runs with fewer k-points, on the structure relaxed from parallel spins. With the two compared states relaxed and with the full k-points, this state lies 28 meV per Mn below parallel spins. The list leaves out further states, from +75 up."]}}